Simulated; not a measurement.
{"formula": "BaTaH7", "space_group": "P2_1", "property": "spin–orbit splittings at the band edges", "method": {"name": "r²SCAN with spin–orbit coupling", "program": "dft", "known_error": "In our tests on 11 semiconductors with no atom heavier than tellurium, r²SCAN's split-off energies were typically 5% under the measured ones (in Carrier and Wei, arXiv:cond-mat/0403409), while its gaps are usually too narrow, and its spin splittings have had only one test against measurement (Sakano et al., arXiv:1205.3005)."}, "notes": ["The bands, and so the gap, were made self-consistent with spin–orbit coupling, with no atom moved.", "Coordinates of k are in the reciprocal axes of the conventional cell.", "The remaining notes are on the crystal's structure and ground state.", "The gap in r²SCAN is typically 20 to 30% too narrow, by our tests."], "structure": {"cell": {"a": 5.737, "b": 5.157, "c": 7.026, "beta": 111.79}, "sites": [["Ba", "2a", 0.1418, 0, 0.2967], ["Ta", "2a", 0.4089, -0.0136, 0.8743], ["H", "2a", 0.0869, 0.0024, 0.8783], ["H", "2a", 0.1949, 0.8054, 0.6532], ["H", "2a", 0.2508, 0.2135, 0.6581], ["H", "2a", 0.2863, 0.3797, 0.9505], ["H", "2a", 0.3587, 0.7545, 0.0709], ["H", "2a", 0.4341, 0.466, 0.3134], ["H", "2a", 0.4955, 0.6398, 0.8537]], "relaxed_in": "r²SCAN", "starting_structure": "a guess, made by putting other elements into another crystal's structure, and relaxing or resizing it with learned potentials"}, "values": {"r²SCAN_gap_without_the_coupling_eV": 1.49, "r²SCAN_gap_with_the_coupling_eV": 1.46, "valence_top_at": "near k = (0, 0.15, 0)", "conduction_bottom_at": "near k = (0.01, 0, −0.03)", "valence_spin_splitting_meV": 44, "conduction_spin_splitting_meV": 6, "conduction_spin_splitting_coefficient_α_eV_Å": 0.12}, "ground_state": {"method": "r²SCAN", "program": "dft", "energy_above_hull_meV_per_atom": 0, "magnetic_order": "none"}, "notes_on_the_results": {"notes": ["Without the coupling, neither edge is a threefold level that lies clear of the other bands, so no split-off energy is given.", "Spins at the valence edge: the band's two branches lie 44 meV apart. The edge lies 0.178 Å⁻¹ from Γ, where time reversal makes them meet, and 39 meV higher than the band there. The mean of the two branches is higher at the edge too, and without the coupling the edge already lies 0.17 Å⁻¹ from Γ. So it has been moved by something besides the splitting, and no linear coefficient describes it. Close to Γ the band's branches part by 2αk, with α of 0.13 eV Å along [0 1 0], under 0.05 along [0 0 1], and next to nothing at right angles to both, which doesn't count as the edge's.", "Spins at the conduction edge: the band's two branches lie 5.8 meV apart. The edge lies 0.026 Å⁻¹ from Γ, where time reversal makes them meet, and 1.2 meV lower than the band there. Near Γ they part by 2αk, with a linear coefficient α of 0.12 eV Å roughly across [3 0 2] and next to nothing along it. The spins mix Rashba's pattern with a radial one. Their component along any one axis makes up at most 55% of their squared length, with each direction of k weighted by its splitting squared. Rashba's pattern makes up 28% of the spins' squared length, with the same weights."]}, "run_times": {"this_property": ["r²SCAN+SOC single point with band energies (18 atoms, 60 k-points, with a search for the band edges over many further k-points): 22 s on 16 vCPUs (Intel Xeon)."]}}